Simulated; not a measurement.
{"formula": "Na3Sr2EuBiAs2", "space_group": "Amm2", "property": "refractive index and optical absorption", "method": {"name": "r²SCAN+rVV10 by independent particles, moved to HSE06's gap, without excitons, local fields, phonons or spin–orbit coupling", "program": "dft", "known_error": "Our tests don't cover a spectrum that fails its checks."}, "notes": ["The remaining notes are on the crystal's structure and ground state.", "r²SCAN can make the volume of a compound of divalent Eu 5% too small.", "r²SCAN puts europium's filled 4f states too high, so the real gap may be much wider than r²SCAN's.", "With spin–orbit coupling a gap in r²SCAN+rVV10 is usually too narrow, so it needn't be nearer the real one than the gap without.", "r²SCAN+rVV10 can choose the wrong magnetic order, or give one to a crystal that really has none."], "caution": "Some of these results are doubtful; see the notes after them.", "structure": {"cell": {"a": 4.674, "b": 13.65, "c": 7.936}, "sites": [["Na", "2a", 0, 0, 0], ["Na", "4d", 0, 0.1267, 0.381], ["Sr", "4e", 0.5, 0.2157, 0.0364], ["Eu", "2b", 0.5, 0, 0.6822], ["Bi", "2b", 0.5, 0, 0.2572], ["As", "4d", 0, 0.1646, 0.7521]], "relaxed_in": "r²SCAN+rVV10", "starting_structure": "a calculated one from the Open Quantum Materials Database"}, "values": {"refractive_index_at_589_nm": null, "onset_of_direct_absorption_at_1_per_μm_eV": null}, "ground_state": {"method": "r²SCAN+rVV10", "program": "dft", "energy_above_hull_meV_per_atom": 34, "magnetic_order": "ferromagnetic", "kind_of_order_is_decided_in_this_method": false}, "notes_on_the_results": {"notes": ["The unshifted direct gap is under 0.15 eV. The dipoles grow as one over that gap, and a shift doesn't shrink them, so the absorption near the edge can be far too high. So none of the figures in these notes is given as a value.", "Optical spectrum by independent particles, in the DFT code with r²SCAN+rVV10, without excitons, local fields, phonons or spin–orbit coupling. Every transition is moved up by 0.81 eV, which makes the least direct gap 0.93 eV, as in HSE06. That is also its band gap.", "The transition across r²SCAN+rVV10's least direct gap, at Γ, is weak: its Kane energy 2|p|²/m is 0.34 eV, as a mean over polarisations (1.0 along a, 0.00 along b and 0.00 along c). The first one at that point whose mean Kane energy is 1 eV or more lies 0.97 eV higher.", "Averaged over polarisations, absorption reaches 1 per μm (10⁴ cm⁻¹) at 0.94 eV, which is 0.01 eV above the band gap of 0.93 eV, and 10 per μm at 2.73 eV. At 589 nm (2.10 eV) it is 4.5 per μm.", "Some polarisation reaches 1 per μm at 0.93 eV, and at 1.48 eV all of them do, a spread of 0.55 eV. By axis, it is first reached at 0.93 eV along a, 1.44 eV along b and 1.19 eV along c.", "Up to 8 eV, the mean ε₂, smoothed by 0.1 eV, has peaks of 1.7 at 1.9 eV and 17 at 4.1 eV.", "With the ions held, the mean permittivity is 7.95 in the static limit, for a long-wave index of 2.82 and a birefringence of 0.080. At 589 nm the mean refractive index is 3.00 (2.96 along a, 3.01 along b and 3.01 along c), with a birefringence of 0.049. That photon's energy lies above the direct gap, so the index there is the real part of a complex one, and can change fast with the wavelength. The mean index rises by 0.2259 from 656 to 486 nm, for an Abbe number of 8.9, which doesn't count, since the crystal absorbs at or near those wavelengths.", "Sunlight (AM1.5G) offers 51.7 mA/cm² above the band gap of 0.93 eV, of which a film 500 nm thick on a mirror, with no reflection at its front, absorbs 47.9. With only the radiative loss of a perfect absorber with that gap, the film's efficiency would be 28.3%.", "The shift exceeds the gap that it corrects, so the strength of the absorption near the edge is uncertain. In a magnet one shift for all transitions is crude, and those within an ion's own shell, which colour many such crystals, are missing. With Bi, spin–orbit coupling could lower the edge by anything from almost nothing to about 1.2 eV, and no value from this spectrum is corrected for that. If p, d or f levels of Bi form a band edge, spin–orbit coupling mixes them, which can brighten a weak or forbidden transition, though not one that parity forbids, and can shrink the spread between polarisations. r²SCAN+rVV10 misplaces the f levels of Eu, so the transitions from or to them are unreliable.", "The remaining notes are on the crystal's structure and ground state.", "The magnetic order is undecided, since the lowest states are too close to rank with confidence.", "The gap depends on the order: in r²SCAN+rVV10 and on the same k-points, another state, with opposed spins and no net moment, has a gap that is 0.09 eV wider."]}, "run_times": {"this_property": ["HSE06 single point with band energies, 3 runs (9 atoms, 45 k-points, spin-polarised): from 54 s to 95 s (both of those: bands at 7 k-points) on 16 vCPUs (Intel Xeon), summing to 3.5 min.", "PBEsol+U single point, 2 runs (9 atoms, 12 k-points, spin-polarised): 12 to 13 s each on 4 vCPUs (Intel Xeon).", "PBEsol+U search for the lowest filling of the orbitals (9 atoms, 12 k-points, spin-polarised, light settings): 35 s on 4 vCPUs (Intel Xeon).", "r²SCAN+rVV10 single point with independent-particle optics (9 atoms, 256 k-points, 126 bands, k·p interpolation between the k-points, spin-polarised): 2.0 min on 16 vCPUs (Intel Xeon).", "r²SCAN+rVV10 single point with independent-particle optics (9 atoms, 256 k-points, 1 k-point for the optics, 35 empty bands, spin-polarised): 1.7 min on 16 vCPUs (Intel Xeon).", "Together these used 2.0 vCPU-hours."]}}